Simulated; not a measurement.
{"formula": "Sc2MnNi9", "space_group": "P4/mmm", "property": "relaxed structure and formation energy", "method": {"name": "r²SCAN", "program": "dft", "known_error": "On magnetic metals in our tests, it missed measured formation enthalpies by 0.08 eV per atom and volumes by 2% on average. Its competing phases and elements may have used any of our builds. Put on one zero, their energies agreed within 0.13 meV per atom in nine of ten, but about one magnetic run in fifty ended in another state."}, "notes": ["A learned potential took the relaxation's first steps, and DFT finished it. No distortion of lower symmetry was looked for, except any that an order of spins or orbitals brings, so the crystal may be unstable against one.", "The hull is built from a list of measured and predicted phases of these elements, in the same method. Most of those were relaxed by a learned potential and then loosely by DFT, which in a few left the potential's cell as it was.", "In our tests the cohesive energies of 22 transition metals missed by 0.4 eV per atom on average, and a compound carries its elements' errors in proportion.", "The states at the Fermi level are averaged over about 0.1 eV.", "A label such as Ni1 counts that element's sites, in the structure's order.", "The formation energy is relative to hcp Sc (ferromagnetic in r²SCAN, unlike the real metal; the moments lower that metal by about 40 meV per Sc atom), antiferromagnetic δ-Mn (lower in r²SCAN than its usual form) and ferromagnetic fcc Ni.", "Our list of phases has no other structure of this formula, so none was compared.", "r²SCAN can give a metal moments that are too large, or that the real one lacks, and can choose the wrong order."], "values": {"formation_energy_eV_per_atom": -0.293, "energy_above_hull_meV_per_atom": 42, "cohesive_energy_eV_per_atom": 4.72, "band_gap_eV": 0.0, "states_at_fermi_level_per_eV_per_atom": 0.58, "unenhanced_sommerfeld_coefficient_mJ_per_K2_per_mol_of_atoms": 1.36, "density_g_per_cm3": 7.76, "volume_Å3_per_atom": 12.01, "magnetic_order": "ferromagnetic", "kind_of_order_is_decided_in_this_method": true, "net_moment_μB_per_formula_unit": 6.73, "dimensions_of_bonding": 3, "is_polar": false, "nearest_neighbours_Å": {"Mn–Ni": 2.5, "Ni–Ni": 2.5, "Sc–Ni": 2.57}, "neighbours": {"Sc": "12 Ni (4 at 2.57, 4 at 2.60 and 4 at 2.61 Å) [cuboctahedron]", "Mn": "12 Ni (8 at 2.50 and 4 at 2.57 Å) [cuboctahedron]", "Ni1": "8 Ni at 2.50 Å and 4 Mn at 2.57 Å [cuboctahedron]", "Ni2": "8 Ni (4 at 2.57 and 4 at 2.59 Å) and 4 Sc at 2.60 Å [cuboctahedron]", "Ni3": "4 Sc at 2.57 Å and 8 Ni (4 at 2.59 and 4 at 2.62 Å) [cuboctahedron]", "Ni4": "2 Mn at 2.50 Å, 8 Ni (2 at 2.50, 4 at 2.57 and 2 at 2.62 Å) and 2 Sc at 2.61 Å [cuboctahedron]"}, "shortest_distances_of_other_pairs_Å": {"Sc–Mn": 3.59, "Sc–Sc": 3.64, "Mn–Mn": 3.64}, "lowest_mixture_of_other_formulas": [{"formula": "ScNi3", "space_group": "R-3m", "share_of_atoms": 0.667, "formation_energy_eV_per_atom": -0.401, "structure_is_by_analogy": true}, {"formula": "MnNi3", "space_group": "Pm-3m", "share_of_atoms": 0.333, "formation_energy_eV_per_atom": -0.203, "structure_is_from": "the Materials Project"}], "energy_above_that_mixture_meV_per_atom": 42}, "structure": {"cell": {"a": 3.638, "c": 10.887}, "sites": [["Sc", "2g", 0, 0, 0.3298], ["Mn", "1a", 0, 0, 0], ["Ni", "1c", 0.5, 0.5, 0], ["Ni", "2e", 0, 0.5, 0.5], ["Ni", "2h", 0.5, 0.5, 0.3304], ["Ni", "4i", 0, 0.5, 0.1578]], "relaxed_in": "r²SCAN", "before_relaxation": {"source": "a calculated one from the Alexandria database", "space_group": "P4/mmm", "cell": {"a": 3.662, "c": 10.98}, "sites": [["Sc", "2g", 0, 0, 0.33], ["Mn", "1a", 0, 0, 0], ["Ni", "1c", 0.5, 0.5, 0], ["Ni", "2e", 0, 0.5, 0.5], ["Ni", "2h", 0.5, 0.5, 0.3282], ["Ni", "4i", 0, 0.5, 0.1558]]}}, "run_times": {"relaxation_and_ground_state": ["The learned potential PET-OMat, first guess at the structure, which DFT may not use (12 atoms): 13 s on 4 vCPUs (AMD EPYC).", "r²SCAN single point, 6 runs (12 atoms, spin-polarised): from 20 s (100 k-points) to 42 s (324 k-points, light settings) on 4 vCPUs (Intel Xeon), summing to 3.2 min.", "r²SCAN single point, 9 runs (spin-polarised): from 18 s (24 atoms, 200 k-points, light settings) to 2.6 min (48 atoms, 196 k-points) on 16 vCPUs, summing to 8.6 min.", "r²SCAN relaxation, 5 runs (spin-polarised): from 18 s (12 atoms, 256 k-points, 5 steps) to 3.4 min (48 atoms, 196 k-points, 4 steps) on 16 vCPUs, summing to 5.6 min.", "r²SCAN single point with band energies (12 atoms, 588 k-points, bands at 156 k-points, spin-polarised): 18 s on 16 vCPUs (AMD EPYC).", "Together these used 4.1 vCPU-hours."]}}